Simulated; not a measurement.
{"material": "ZrO2 with La on 12.5% of the cation sites, Ce on 6.25% of the cation sites and compensating vacancies on 3.12% of the O sites, stress-free", "series": ["Fluorite oxides with 4 La on cation sites, 2 Ce on cation sites and 2 anion vacancies, in a cell of 32 formula units, stress-free: the host changes", "ZrO2 with 4 X on cation sites, 2 Ce on cation sites and 2 anion vacancies, in a cell of 32 formula units, stress-free: the element X changes", "ZrO2 with 4 La on cation sites, 2 X on cation sites and 2 anion vacancies, in a cell of 32 formula units, stress-free: the element X changes", "ZrO2 with 2n La on cation sites, n Ce on cation sites and n anion vacancies, in a cell of 32 formula units, stress-free: the number n changes"], "method": "Plane-wave PAW DFT in our DFT code, with static nuclei, in a neutral periodic cell of 32 formula units, Zr26La4Ce2O62. Structures were searched with the learned potential PET-MAD, which also proposed the steps, and relaxed on r²SCAN+rVV10's forces at the k-point (¼, ¼, ¼). Values in r²SCAN, PBEsol and LDA are each relaxed again in that functional, on its own lattice, and HSE06's are single points on the r²SCAN+rVV10 structures. Energies, gaps and charges are taken on four k-points that include Γ, after a search for lower electronic states, which also tries spin in the main method, and in the others if the gap is narrow. A gap is between the last filled and the first empty level there, a defect's included. The smooth cutoff is centred at 570 eV, or 510 eV in HSE06. The cell's edges are free and its angles held. The polar phase's long axis is a, its polar and spacer layers alternate along b, and its polar axis is c. Space groups are those of the pure oxides. The starting state was tested for a plateau by relaxing its atoms further, towards 0.001 eV/Å, and then its cell if they moved, and any fall of over 0.5 meV per formula unit was kept. The reversed states and any minimum on a route weren't tested so. The cations are in one fixed quasi-random arrangement. Coordinations are Hoppe's effective ones, with their weighted bond lengths. The dopants' and vacancies' sites aren't searched again in the reversed state, so it can differ in energy. Uniform reversal is a climbing elastic band on which the rows of anions along c are held in step, as is the ions' net shift along a and b. The atoms are otherwise free. A barrier is its top over the starting state. That top wasn't tested for a second unstable direction, so a lower way may lie beside it. The polarisation is half the charge that a reversal moves along c, by Berry phases. Those phases, and the images' and the reversed state's energies, are at (¼, ¼, ¼). The steepest slope is the field along c at which the band's own path would run downhill throughout. Nothing is relaxed in a field, so it only estimates the intrinsic coercive field. Real films switch by nuclei and moving walls, at lower fields.", "known_errors": ["The checks against measurements give mean differences, for r²SCAN+rVV10 unless another method is named. Our marks were set beforehand. A value's is in brackets, and changes between compositions or stresses have to be within 50% of their size, with 80% going the right way.", "The polarisation by the tetragonal route, against spontaneous ones inferred from Y-doped HfO2 films: 12% off on 3 values (mark 20%). This met our marks.", "That polarisation, against √3 times the remanent one of (111) HfO2 films with Ce, Y or Zr: 2.1 times as large on 5 values (mark 20%); the changes are 46% off; 2 of 2 go the right way. This missed our marks. A remanent value counts only the part of a film that is polar and switches.", "The steepest slope of a uniform reversal's energy against its polarisation, on the route where it's least, against the coercive fields along c of (111) HfO2 films with Ce, Y or Zr: 7.7 times as large on 5 values (mark 50%). This missed our marks. Films switch by nuclei and moving walls.", "Barriers have no measured values. Other dopants weren't checked, nor the effects of vacancies or strain.", "VASP's r²SCAN+rVV10 differs by 4% on 22 barriers (of 74 meV per formula unit on average).", "In undoped crystals, on 24 barriers (of 106 meV per formula unit on average), the differences from the RPA are 5% for r²SCAN+rVV10, 7% for r²SCAN, 5% for PBEsol, 9% for LDA and 12% for HSE06.", "The free path is searched twice, the second time harder, and the lower sound one is kept. ", "Our DFT code warns that the Berry phases' mesh is coarse, but 2×2×4 k-points changed 15 polarisations by 0.3% at most.", "Another quasi-random arrangement of the dopants changed 48 uniform barriers by 11% on average, and 37 meV per formula unit at most."], "doubts": ["Some of these results are doubtful; see the notes after them."], "starting_state": {"r²SCAN+rVV10": {"a_b_c_A": [5.295, 5.185, 5.189], "volume_per_cation_site_A3": 35.61, "by_element": {"La": {"coordination": 7.2, "bond_A": 2.427, "bader_charge_e": 2.15}, "Zr": {"coordination": 6.5, "bond_A": 2.145, "bader_charge_e": 2.68}, "Ce": {"coordination": 7.5, "bond_A": 2.327, "bader_charge_e": 2.4}, "O": {"coordination": 3.3, "bond_A": 2.17, "bader_charge_e": -1.34}}, "mean_anion_shifts_from_fluorite_A": {"tetragonal_along_a": 0.269, "polar_along_c": 0.176, "antipolar_along_c": 0.186}}, "gap_eV": {"r²SCAN+rVV10": 2.01, "HSE06": 3.47}}, "uniform_reversal": {"by the tetragonal structure": {"motion": "The threefold oxygens go back through their fluorite sites, and the same layers end polar.", "no_band_to_a_reversed_state": "In r²SCAN+rVV10 the reversed state relaxed to a structure nearer to the tetragonal phase. It ended 0.27 Å rms from the pure tetragonal phase, with 3 atoms over 0.7 Å from its sites, and 17% of the way to the polar phase.", "barrier_to_the_tetragonal_phase_meV_per_formula_unit": {"r²SCAN+rVV10": 4.7, "HSE06": 5.5}, "r²SCAN+rVV10": {"tetragonal_minimum": "yes", "anions'_mean_travel_against_the_cations_A": 0.124, "effective_charge_of_an_anion_over_that_travel_e": -1.99, "images": {"charge_switched_uC_per_cm2": [0.0, 3.2, 6.4, 9.2, 13.9, 18.0, 21.5], "energy_meV_per_formula_unit": [0.0, 1.7, 4.1, 4.7, 1.9, -2.8, -5.1], "largest_force_left_eV_per_A": 0.05}}, "top": {"r²SCAN+rVV10": {"a_b_c_A": [5.281, 5.187, 5.19], "volume_per_cation_site_A3": 35.54, "by_element": {"La": {"coordination": 7.3, "bond_A": 2.428, "bader_charge_e": 2.15}, "Zr": {"coordination": 6.4, "bond_A": 2.144, "bader_charge_e": 2.68}, "Ce": {"coordination": 7.6, "bond_A": 2.331, "bader_charge_e": 2.41}, "O": {"coordination": 3.3, "bond_A": 2.171, "bader_charge_e": -1.34}}, "mean_anion_shifts_from_fluorite_A": {"tetragonal_along_a": 0.243, "polar_along_c": 0.119, "antipolar_along_c": 0.12}}, "gap_eV": {"r²SCAN+rVV10": 2.02, "HSE06": 3.46}}}, "with the layers changing roles": {"motion": "The spacer layers turn polar as the polar ones turn into spacers. Halfway is the Pbcn structure, or the tetragonal one where the antipolar shift vanishes.", "no_band_to_a_reversed_state": "In r²SCAN+rVV10 the reversed state relaxed to a structure nearer to the tetragonal phase. It ended 0.27 Å rms from the pure tetragonal phase, with 3 atoms over 0.7 Å from its sites, and 17% of the way to the polar phase."}, "across the cation planes": {"motion": "The threefold oxygens go on through a plane of cations, by the Pbcm structure. That moves charge the opposite way to the other two routes.", "no_band_to_a_reversed_state": "In r²SCAN+rVV10 the reversed state relaxed to a structure nearer to the tetragonal phase. It ended 0.41 Å rms from the pure tetragonal phase, with 4 atoms over 0.7 Å from its sites, and 25% of the way to the antipolar phase."}}, "notes_on_the_results": {"doubts": ["The cell that is listed as the polar phase is strongly distorted, and lies 39% of the way to the tetragonal phase. The other energies count from it."]}, "run_times": ["tighter r²SCAN+rVV10 relaxations of the phases in our DFT code, 11 runs (94 atoms): 55 to 180 s each on 8 vCPUs (AMD EPYC, Intel Xeon).", "one route's r²SCAN+rVV10 relaxations and elastic bands in our DFT code, with starts and steps from PET-MAD, 3 runs (94 atoms): 542 to 2,135 s each on 8 vCPUs (Intel Xeon).", "r²SCAN+rVV10 single points in our DFT code, with a search for lower electronic states and Bader charges (94 atoms): 1,201 s on 8 vCPUs (Intel Xeon).", "the phases, bands and saddle relaxed again in r²SCAN, in our DFT code, with steps from PET-MAD (94 atoms): 391 s on 8 vCPUs (AMD EPYC).", "tighter r²SCAN relaxations of the phases in our DFT code (94 atoms): 603 s on 8 vCPUs (Intel Xeon).", "r²SCAN single points in our DFT code, with a search for lower electronic states (94 atoms): 662 s on 8 vCPUs (Intel Xeon).", "the phases, bands and saddle relaxed again in PBEsol, in our DFT code, with steps from PET-MAD (94 atoms): 311 s on 8 vCPUs (AMD EPYC).", "tighter PBEsol relaxations of the phases in our DFT code (94 atoms): 236 s on 8 vCPUs (Intel Xeon).", "PBEsol single points in our DFT code, with a search for lower electronic states (94 atoms): 209 s on 8 vCPUs (Intel Xeon).", "the phases, bands and saddle relaxed again in LDA, in our DFT code, with steps from PET-MAD (94 atoms): 229 s on 8 vCPUs (Intel Xeon).", "tighter LDA relaxations of the phases in our DFT code (94 atoms): 354 s on 8 vCPUs (Intel Xeon).", "LDA single points in our DFT code, with a search for lower electronic states (94 atoms): 352 s on 8 vCPUs (Intel Xeon).", "HSE06 single points in our DFT code, with a search for lower electronic states (94 atoms): 1,953 s on 16 vCPUs (Intel Xeon).", "r²SCAN+rVV10 single points in our DFT code, with a search for lower electronic states and Berry phases (94 atoms): 513 s on 8 vCPUs (Intel Xeon).", "r²SCAN+rVV10 single points in our DFT code, with a search for lower electronic states (94 atoms): 253 s on 8 vCPUs (Intel Xeon)."]}